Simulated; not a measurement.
{"formula": "Ra2GdUO6", "space_group": "Fm-3m", "property": "orbital make-up of the electronic states", "method": {"name": "r²SCAN+U (U = 1 eV on uranium), with Löwdin's projections of the states", "program": "dft", "known_error": "We haven't tested it with a U on an f shell, and without a U another choice of orbitals often changes a share by 10 to 60% of itself, and typically moves a centre by 0.1 eV, or by 0.3 for an early metal's d and 0.7 for a metal's p."}, "notes": ["The DFT code projects the states on free atoms' orbitals, made orthogonal by Löwdin's method, and our own script averages over energy, so counts and shares are approximate.", "A shell's centre is the mean energy of the middle 80% of its filled states, over all its element's atoms, and its marks are the means around their 10% and 90% points. Its count includes its share of the bonds, so a formally empty shell has one too.", "What a shell has below the lowest energy that is counted, as in the 2s bands of N, O and F, is left out, so its count can be short.", "r²SCAN puts Gd's filled 4f states about 3 eV too high, and its empty ones too low.", "Energies are from the valence-band top, and states are counted down to −12 eV. A shell may have gaps between its marks, so its centre is a mean and needn't be a level. Weight in a distant band can pull a mark far out, and the centre too.", "The U lowers the filled states of the shell that it acts on and raises the empty ones, so these figures depend on its size.", "In reality the 5f states of U are much changed by spin–orbit coupling and by correlation, which are left out, so their figures are only a rough guide.", "The shares of the highest filled and the lowest empty state are means over any states that are degenerate with them. Those within 0.3 eV can differ, since a flatter band nearby can outweigh that state.", "The rest of the states lies in shells that aren't named, such as most elements' outer s, or in no orbital, as between the atoms. Most metals' empty p shells aren't projected on, so their neighbours' counts and shares take in part of that weight.", "The empty d shell of Ra is projected on for the shares, and not for the counts.", "The d shells of Ra, Gd and U are wide enough to take in part of the neighbours' states, so their weight in the filled states can be too high.", "These states are calculated without spin–orbit coupling, which would split Gd 4f.", "The remaining notes are on the crystal's structure and ground state.", "Nearly all the compounds of Ra from which the hull is built are copies of like elements' compounds, so a missing competing phase is likelier than usual.", "The ground state's moments on uranium are the spins alone, without the orbital moments that spin–orbit coupling brings. The real moments on uranium, and their order, may be quite different, or they may vanish.", "In our tests on UO₂, CeO₂ and CeF₃, the gap in r²SCAN+U was about 1 to 3 eV too narrow (against the measured gaps in Chen and Kaltsoyannis, J. Phys. Chem. C 126, 11426, 2022; Lukens et al., Chemical Science, 2023; and Itoh et al., Journal of Luminescence, 2009).", "With spin–orbit coupling a gap in r²SCAN+U is usually too narrow, so it needn't be nearer the real one than the gap without.", "r²SCAN+U can choose the wrong magnetic order, or give one to a crystal that really has none."], "caution": "The crystal's structure or ground state is in some doubt; see the notes after the results.", "values": {"filled_shells": {"Gd 5d": {"electrons_per_atom": 1.3, "centre_eV": -3.55, "lower_mark_eV": -6.4, "upper_mark_eV": -2.4}, "Gd 4f": {"electrons_per_atom": 7.1, "centre_eV": -3.05, "lower_mark_eV": -3.6, "upper_mark_eV": -2.2}, "U 6d": {"electrons_per_atom": 1.8, "centre_eV": -3.94, "lower_mark_eV": -6.9, "upper_mark_eV": -3.2}, "U 5f": {"electrons_per_atom": 2.6, "centre_eV": -1.63, "lower_mark_eV": -3.3, "upper_mark_eV": 0.0}, "O 2p": {"electrons_per_atom": 4.9, "centre_eV": -2.87, "lower_mark_eV": -4.2, "upper_mark_eV": -1.7}}, "shares_within_0.3_eV_of_the_valence_band_top_percent": {"U 5f": 99, "the rest": 1}, "shares_within_0.3_eV_of_the_conduction_band_bottom_percent": {"U 5f": 84, "O 2p": 6, "Gd 5d": 4, "Ra 6d": 2, "Gd 4f": 2, "the rest": 2}, "shares_of_the_highest_filled_state_percent": {"U 5f": 99, "the rest": 1}, "shares_of_the_lowest_empty_state_percent": {"U 5f": 83, "Gd 5d": 9, "Ra 6d": 4, "O 2p": 2, "the rest": 1}}, "structure": {"cell": {"a": 8.876}, "sites": [["Ra", "8c", 0.25, 0.25, 0.25], ["Gd", "4a", 0, 0, 0], ["U", "4b", 0.5, 0.5, 0.5], ["O", "24e", 0.2572, 0, 0]], "relaxed_in": "r²SCAN+U (U = 1 eV on uranium)", "starting_structure": "a guess, made by putting other elements into another crystal's structure, with its cell estimated from like compounds, by learned potentials and a fit to DFT's volumes"}, "ground_state": {"method": "r²SCAN+U", "program": "dft", "energy_above_hull_meV_per_atom": 0, "magnetic_order": "antiferromagnetic", "kind_of_order_is_decided_in_this_method": false}, "notes_on_the_results": {"notes": ["The remaining notes are on the crystal's structure and ground state.", "The magnetic order is undecided, since the lowest states are too close to rank with confidence.", "The electrons with a U may settle in several states, and this is the lowest that a search found in this cell."]}, "run_times": {"this_property": ["r²SCAN+U single point with density of states, 2 runs (20 atoms, 5×5×5 k-mesh, 11×11×11 k-mesh for the density of states, spin-polarised): 7.0 to 9.7 min each on 16 vCPUs (Intel Xeon).", "Of these, the runs added for the analysis of the shells (methods run: r²SCAN+U) used 2.6 vCPU-hours.", "Of these, the runs added for the analysis of the band edges (methods run: r²SCAN+U) used 1.9 vCPU-hours.", "A calculation may also rest on runs that weren't added for it."]}}